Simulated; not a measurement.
{"formula": "Ti3AlN", "space_group": "Pm-3m", "property": "shifts of the vibrations at Γ with pressure", "method": {"name": "harmonic modes at Γ, from force constants by perturbation theory in r²SCAN, in cells with 2% less and more volume, with the shape and atoms relaxed", "program": "The DFT code, with our own scripts for the modes and their slopes", "known_error": "In our only test on a metal, Sb, the slope was nearly twice the measured one, while in 14 insulators without moments, half of 62 measured slopes, all under 10 cm⁻¹ per GPa, were met within 0.4."}, "notes": ["A Grüneisen parameter is −d ln ν/d ln V, and a slope is that times the frequency over the bulk modulus, both at zero pressure and 0 K.", "In our tests, two codes' Grüneisen parameters differed by up to 0.15 for lines above 170 cm⁻¹, and mostly by up to 0.4 for those from 90 to 150, and none under 90 was compared. For a line near 90 cm⁻¹ that pressure softens fast, they were −5.9 and −4.4.", "In our tests on 20 non-magnetic metals in r²SCAN, 1.5 times the k-points along each axis changed the highest line's Grüneisen parameter by 3% or less in 18, and by 10 and 14% in the other two.", "The k-points can move a metal's low modes far: in our tests a denser mesh raised one by half in one metal, and made a large imaginary one real in another.", "The remaining notes are on the crystal's structure and ground state.", "A real form can lie above another if it is made at high pressure or temperature. DFT can also misrank two forms, as r²SCAN puts rutile above anatase, and hcp Co above bcc."], "caution": "Some of these results are doubtful; see the notes after them.", "structure": {"cell": {"a": 4.111}, "sites": [["Ti", "3c", 0, 0.5, 0.5], ["Al", "1a", 0, 0, 0], ["N", "1b", 0.5, 0.5, 0.5]], "relaxed_in": "r²SCAN", "starting_structure": "a calculated one from the Materials Project"}, "values": {"highest_mode_slope_cm-1_per_GPa": 6.9, "highest_mode_gruneisen_parameter": 1.86, "least_gruneisen_parameter_of_modes_from_50_cm-1": 1.17, "modes": [{"frequency_cm-1": 118, "symmetry": "T1u", "allowed_in": "infrared", "gruneisen_parameter": 2.3, "slope_cm-1_per_GPa": 1.6, "kinetic_energy_and_motion": "Ti 70%, N 21%"}, {"frequency_cm-1": 265, "symmetry": "T2u", "allowed_in": "neither Raman nor infrared", "gruneisen_parameter": 1.17, "slope_cm-1_per_GPa": 1.8, "kinetic_energy_and_motion": "Ti 100%"}, {"frequency_cm-1": 283, "symmetry": "T1u", "allowed_in": "infrared", "gruneisen_parameter": 1.28, "slope_cm-1_per_GPa": 2.1, "kinetic_energy_and_motion": "Al 75%, Ti 21%"}, {"frequency_cm-1": 639, "symmetry": "T1u", "allowed_in": "infrared", "gruneisen_parameter": 1.86, "slope_cm-1_per_GPa": 6.9, "kinetic_energy_and_motion": "N 68%, Ti 31%; stretches Ti–N"}], "bulk_modulus_GPa": 173}, "ground_state": {"method": "r²SCAN", "program": "dft", "energy_above_hull_meV_per_atom": 54, "magnetic_order": "none"}, "notes_on_the_results": {"notes": ["In frozen waves, with the same functional and other k-points, the mode nearest to the one at 118 cm⁻¹ lies at 137, so that frequency is doubtful.", "If it's really a metal, free electrons largely hide the infrared lines.", "Its harmonic spectrum, by frozen waves, has a mode of 117i cm⁻¹ at M, so the crystal may distort at 0 K, and all of this is for the undistorted structure.", "The remaining notes are on the crystal's structure and ground state.", "The crystal lies 54 meV per atom above another structure of this formula, one built by analogy with a form of Hf₃AlN, in space group Cmcm."]}, "run_times": {"this_property": ["r²SCAN relaxation in a fixed cell, 3 runs (5 atoms, 1,372 k-points, 1 step): 6 s each on 4 vCPUs (AMD EPYC), summing to 18 s.", "r²SCAN DFPT Γ-point phonons with their ground state, 3 runs (5 atoms, 1,372 k-points): 59 to 79 s each on 16 vCPUs (AMD EPYC), summing to 3.5 min.", "Together these used 57 vCPU-minutes."]}}